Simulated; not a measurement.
{"material": "Sc₅Sn₃ on InGaP₂(110)", "family": "metallic compounds on III–V and II–VI semiconductors", "design": {"semiconductor": "InGaP2", "face": "(110)", "contact": "Sc5Sn3"}, "name": "Sc₅Sn₃ on InGaP₂(110)", "semiconductor": "InGaP2", "semiconductor_face": "(110)", "contact": "Sc5Sn3", "contact_structure": "relaxed from COD 8104090", "contact_space_group": "P6_3/mcm", "spin": "none, so any magnetic order is left out", "terminating_element": null, "segregated_element": null, "method": "Periodic cells of alternating semiconductor and contact, each with two interfaces and its own orientation of the contact, which takes the strain. The learned potential PET-MAD chose each cell's endings and arrangement. Our DFT code then relaxed all but the semiconductor's middle in r²SCAN (PAW, 480 eV). A barrier joins r²SCAN's Fermi level to the bulk's HSE06 band edges through the electrostatic potential in that middle, with spin–orbit coupling in the valence edge. It and the interface energy are means of the cell's two interfaces. The interface energy is against the bulk semiconductor and the strained contact, whose strain energy is the learned potential's, at the chemical potentials given, which are in the middle of any range that is left free, and against the pure element for any added atoms. That with no reservoir has each cell at the potentials that favour it least, of those that the two crystals allow with the difference between the two mixed elements held as given. A relaxation has settled once its forces are under 0.12 eV/Å and the next step promises under 0.03 eV, or once they are under 0.35 eV/Å and two steps have gained under 0.03 eV.", "check_against_measurements": {"summary": "This method failed its comparison with measurements on such contacts. Against 47 published barriers of cleanly laid contacts on III–V crystals, nearly all pure metals and two on an antimony-covered face, it was 0.30 eV off (root mean square), and 0.19 eV too low on average. The difference between two contacts on one crystal was 0.22 eV off, which is worse than the 0.17 eV of predicting none, though the difference between two semiconductors under one metal did beat that. These compounds, the ordered alloys and interface energies are unchecked. So these values are this method's, and aren't known to be a real contact's.", "properties": {}}, "notes": ["every interface is clean and at 0 K; the search lets the outer 3 to 4 Å of each crystal mix, which for a reactive metal can take up most or all of the contact, as that may be only 11 Å thick", "the search is short and can miss the lowest arrangement, and the barriers have no image lowering or band bending", "the k-mesh is shifted to leave out the zone's centre, so states at a band's very edge aren't sampled; a negative barrier means that the Fermi level lies in the band, and its size is rough", "VASP supplied the band edges' small steps from the k-mesh to the true extrema, and the spin–orbit shift", "the two mixed elements' chemical potentials differ as the energies of formation of InP and GaP do, or as nearly as the contact allows", "InGaP₂ is an ordered crystal, which stands for the alloy with equal parts"], "caution": "Some of these results are doubtful; see the notes after them.", "electron_barrier_eV": 0.66, "hole_barrier_eV": 1.08, "hse06_band_gap_eV": 1.73, "interface_energy_J_per_m2": -1.1, "interface_energy_with_no_reservoir_J_per_m2": 0.2, "values_are": "means over the cells", "cells_without_a_result": 0, "barrier_standard_error_eV": 0.14, "barrier_standard_error_is": "from the 0.14 eV by which such a contact's cells usually scatter", "chemical_potentials_against_the_elements_eV": {"In": -0.35, "Ga": -0.64, "P": -0.35, "Sc": -0.66, "Sn": -1.1}, "cells": [{"contact_face": "(10-10)", "contact_strains_percent": [-5.0, -6.2], "area_angstrom2": 45.7, "formula": "Ga14In14P31Sc23Sn8", "electron_barrier_eV": 0.66, "hole_barrier_eV": 1.08, "interface_energy_J_per_m2": -1.1, "k_mesh": [6, 4, 1], "largest_force_eV_per_angstrom": 0.026, "relaxation_settled": true, "thickest_mixed_layer_angstrom": 4.1, "contact_atoms": 31, "contact_atoms_over_3.6_angstrom_from_the_semiconductors": 16, "structure_from_the_learned_potential": {"lattice_angstrom": [[0.0, 5.714, 0.0], [-8.004, 0.0, 0.0], [0.44, 1.077, 44.084]], "species": ["Sc", "Sn", "Sc", "Sn", "Sc", "Sc", "Sc", "P", "P", "Sc", "P", "P", "Sc", "Ga", "In", "In", "P", "P", "P", "Ga", "Ga", "In", "In", "P", "P", "Ga", "P", "Ga", "P", "P", "In", "P", "In", "Ga", "P", "Ga", "P", "P", "In", "P", "In", "Ga", "P", "Ga", "P", "P", "In", "P", "In", "Ga", "P", "Ga", "P", "P", "P", "In", "In", "Ga", "Ga", "P", "P", "P", "Sc", "P", "In", "Sc", "Sc", "P", "In", "Ga", "Sc", "P", "Sc", "Sc", "Sn", "Sn", "Sc", "Sc", "Sc", "Sc", "Sc", "Sc", "Sn", "Sn", "Sn", "Sn", "Sc", "Sc", "Sc", "Sc"], "cartesian_positions_angstrom": [[-7.663, 2.473, -18.118], [-6.278, 5.3, -18.032], [-3.262, 5.342, -18.015], [-4.556, 2.51, -17.985], [-0.477, 5.296, -16.094], [-2.498, 2.496, -15.796], [-5.678, 1.192, -15.63], [-7.926, 2.626, -15.633], [-2.997, 5.181, -15.441], [-5.257, 4.175, -14.037], [-7.372, 5.814, -13.761], [-4.105, 1.855, -13.712], [-2.184, 5.774, -12.986], [-6.236, 1.83, -12.462], [-2.163, 2.905, -12.09], [-7.55, 4.03, -11.932], [-4.102, 4.502, -11.808], [-1.982, 1.227, -10.092], [-6.002, 1.278, -10.117], [-4.037, 5.714, -9.857], [-7.955, 5.639, -9.897], [-6.004, 2.84, -8.064], [-1.982, 2.822, -8.044], [-3.988, 4.367, -7.948], [0.002, 4.386, -7.937], [-4.002, 0.0, -6.003], [-6.003, 1.308, -6.003], [0.0, 0.0, -6.003], [-2.001, 1.308, -6.003], [-4.002, 4.406, -4.002], [-6.003, 2.857, -4.002], [0.0, 4.406, -4.002], [-2.001, 2.857, -4.002], [-4.002, 0.0, -2.001], [-6.003, 1.308, -2.001], [0.0, 0.0, -2.001], [-2.001, 1.308, -2.001], [-4.002, 4.406, 0.0], [-6.003, 2.857, 0.0], [0.0, 4.406, 0.0], [-2.001, 2.857, 0.0], [-4.002, 0.0, 2.001], [-6.003, 1.308, 2.001], [0.0, 0.0, 2.001], [-2.001, 1.308, 2.001], [-4.002, 4.406, 4.002], [-6.003, 2.857, 4.002], [0.0, 4.406, 4.002], [-2.001, 2.857, 4.002], [-4.002, 0.0, 6.003], [-6.003, 1.308, 6.003], [0.0, 0.0, 6.003], [-2.001, 1.308, 6.003], [-4.004, 4.317, 7.897], [-8.005, 4.388, 7.985], [-1.978, 2.806, 8.067], [-6.032, 2.797, 8.067], [-4.043, 5.629, 9.783], [-8.002, 5.651, 9.977], [-2.039, 1.333, 10.137], [-5.981, 1.347, 10.142], [-4.154, 4.585, 11.928], [-3.995, 1.884, 11.926], [-0.111, 4.571, 12.098], [-0.147, 1.962, 12.376], [-2.213, 4.862, 13.516], [-6.099, 5.175, 13.564], [-2.443, 1.81, 14.104], [-5.809, 2.358, 14.274], [-3.409, 3.514, 15.706], [-0.685, 2.011, 15.966], [-6.507, 0.516, 16.024], [-3.875, 0.703, 16.32], [-5.873, 3.693, 16.857], [-1.816, 0.667, 18.406], [-0.189, 3.588, 18.479], [-3.161, 3.523, 18.502], [-6.765, 0.732, 18.573], [-6.013, 3.564, 20.325], [-3.976, 0.693, 20.281], [-1.006, 4.988, 20.952], [-1.008, 2.118, 20.969], [-6.525, 0.7, 21.457], [-3.459, 3.554, 21.44], [-2.527, 0.695, 23.098], [-7.463, 3.556, 23.068], [-4.983, 2.133, 23.577], [-4.984, 4.982, 23.585], [-7.982, 0.696, 24.209], [-2.01, 3.554, 24.211]]}, "structure_relaxed_in_r2scan": {"lattice_angstrom": [[0.0, 5.714, 0.0], [-8.004, 0.0, 0.0], [0.452, 1.087, 43.95]], "species": ["Sc", "Sn", "Sc", "Sn", "Sc", "Sc", "Sc", "P", "P", "Sc", "P", "P", "Sc", "Ga", "In", "In", "P", "P", "P", "Ga", "Ga", "In", "In", "P", "P", "Ga", "P", "Ga", "P", "P", "In", "P", "In", "Ga", "P", "Ga", "P", "P", "In", "P", "In", "Ga", "P", "Ga", "P", "P", "In", "P", "In", "Ga", "P", "Ga", "P", "P", "P", "In", "In", "Ga", "Ga", "P", "P", "P", "Sc", "P", "In", "Sc", "Sc", "P", "In", "Ga", "Sc", "P", "Sc", "Sc", "Sn", "Sn", "Sc", "Sc", "Sc", "Sc", "Sc", "Sc", "Sn", "Sn", "Sn", "Sn", "Sc", "Sc", "Sc", "Sc"], "cartesian_positions_angstrom": [[-7.67, 2.498, -18.063], [-6.246, 5.304, -17.943], [-3.239, 5.352, -18.008], [-4.592, 2.552, -17.922], [-0.469, 5.33, -16.097], [-2.398, 2.527, -15.936], [-5.578, 1.164, -15.595], [-7.788, 2.692, -15.557], [-3.029, 5.202, -15.445], [-5.321, 4.091, -14.155], [-7.334, 5.824, -13.737], [-3.977, 1.955, -13.723], [-2.243, 5.833, -13.054], [-6.182, 1.812, -12.478], [-2.15, 2.972, -11.961], [-7.524, 3.994, -11.972], [-4.116, 4.545, -11.863], [-1.987, 1.214, -10.066], [-6.007, 1.3, -10.118], [-4.043, 5.72, -9.879], [-7.932, 5.604, -9.934], [-6.015, 2.847, -8.066], [-1.993, 2.823, -8.043], [-3.999, 4.369, -7.953], [-0.01, 4.385, -7.936], [-4.002, 0.0, -6.003], [-6.003, 1.308, -6.003], [0.0, 0.0, -6.003], [-2.001, 1.308, -6.003], [-4.002, 4.406, -4.002], [-6.003, 2.857, -4.002], [0.0, 4.406, -4.002], [-2.001, 2.857, -4.002], [-4.002, 0.0, -2.001], [-6.003, 1.308, -2.001], [0.0, 0.0, -2.001], [-2.001, 1.308, -2.001], [-4.002, 4.406, 0.0], [-6.003, 2.857, 0.0], [0.0, 4.406, 0.0], [-2.001, 2.857, 0.0], [-4.002, 0.0, 2.001], [-6.003, 1.308, 2.001], [0.0, 0.0, 2.001], [-2.001, 1.308, 2.001], [-4.002, 4.406, 4.002], [-6.003, 2.857, 4.002], [0.0, 4.406, 4.002], [-2.001, 2.857, 4.002], [-4.002, 0.0, 6.003], [-6.003, 1.308, 6.003], [0.0, 0.0, 6.003], [-2.001, 1.308, 6.003], [-4.001, 4.315, 7.906], [-8.008, 4.378, 7.972], [-1.979, 2.8, 8.08], [-6.029, 2.8, 8.071], [-4.038, 5.619, 9.808], [-8.022, 5.624, 9.972], [-2.029, 1.328, 10.155], [-5.997, 1.321, 10.123], [-4.169, 4.654, 11.966], [-4.031, 1.978, 11.886], [-0.168, 4.445, 12.02], [-0.153, 1.921, 12.418], [-2.181, 4.992, 13.506], [-6.242, 5.291, 13.477], [-2.539, 1.916, 14.106], [-5.795, 2.457, 14.254], [-3.376, 3.647, 15.682], [-0.689, 2.055, 15.882], [-6.52, 0.557, 15.972], [-3.906, 0.801, 16.365], [-5.861, 3.738, 16.868], [-1.744, 0.73, 18.33], [-0.215, 3.613, 18.385], [-3.139, 3.562, 18.471], [-6.738, 0.778, 18.529], [-6.001, 3.592, 20.244], [-3.946, 0.727, 20.178], [-0.976, 5.021, 20.833], [-0.982, 2.154, 20.895], [-6.5, 0.73, 21.442], [-3.436, 3.598, 21.429], [-2.522, 0.721, 22.965], [-7.439, 3.589, 22.957], [-4.968, 2.162, 23.533], [-4.986, 5.015, 23.556], [-7.96, 0.718, 24.15], [-2.0, 3.601, 24.143]]}}], "notes_on_the_results": {"notes": ["in cell 1 the two interfaces together are rich in the semiconductor's anions, as the search could choose among a face's endings and add atoms; a real contact with fewer to draw on could have another barrier", "in its cell the two crystals have mixed, so the interface isn't abrupt: the barrier there is that of the mixed layer found, and not of the contact's own crystal and face, and the interface energy includes the heat of that reaction, as far as this thin cell and short search let it go", "the search could add or remove atoms at the chemical potentials given, as if from a reservoir, and the interface energy includes what that gained; had the two crystals been their only source, with pure elements left over or the alloy's proportions shifted, the same cells would give 0.20 J/m², or less if those elements reacted in turn"]}, "run_times": ["structure search with the learned potential PET-MAD (90 atoms): 608 s on 16 vCPUs (AMD EPYC).", "r²SCAN relaxation in our DFT code (90 atoms): 154 s on 16 vCPUs (AMD EPYC).", "r²SCAN single point in our DFT code (90 atoms): 786 s on 16 vCPUs (AMD EPYC)."]}